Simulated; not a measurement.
{"formula": "Hf5Ti", "space_group": "Imm2", "property": "electric field gradients and quadrupole couplings", "method": {"name": "r²SCAN", "program": "dft", "known_error": "In our tests on 74 crystals, none a known magnet or with a U, 83 quadrupole couplings lay typically 10% from the measured ones, but small ones can be far off, and in four salts with nearly degenerate d orbitals Fe's Mössbauer splittings were mostly 1.6 to 3 times too large."}, "notes": ["The gradients are for atoms at rest. Vzz is the tensor's principal value of largest size. A coupling is the size of eQVzz/h, for the isotope's tabulated quadrupole moment Q (Stone, IAEA, INDC(NDS)-0833, 2021). A site's number counts its element's sites in the structure's order.", "Spin–orbit coupling is left out, which can move the gradients at and beside Hf. In our tests it moved some heavy elements' by next to nothing, and Bi's in Bi₂Se₃ by over half.", "The gradients are those of the magnetic state, whose order, uneven filling of the orbitals or slight distortion can give a site a gradient or an asymmetry that the structure's symmetry forbids. Where it makes a site's atoms differ, the largest is given. An NQR line leaves out the hyperfine field of that order, which would split it."], "caution": "The crystal's structure or ground state is in some doubt; see the notes after the results.", "values": {"sites": {"Hf1": {"Vzz_1e21_V_per_m2": -6.2, "asymmetry": 0.41, "isotope": "177Hf", "quadrupole_coupling_size_MHz": 505, "highest_NQR_line_MHz": 106}, "Hf2": {"Vzz_1e21_V_per_m2": -5.45, "asymmetry": 0.32, "isotope": "177Hf", "quadrupole_coupling_size_MHz": 444, "highest_NQR_line_MHz": 94.2}, "Hf3": {"Vzz_1e21_V_per_m2": -7.35, "asymmetry": 0.13, "isotope": "177Hf", "quadrupole_coupling_size_MHz": 599, "highest_NQR_line_MHz": 128}, "Hf4": {"Vzz_1e21_V_per_m2": -5.4, "asymmetry": 0.06, "isotope": "177Hf", "quadrupole_coupling_size_MHz": 440, "highest_NQR_line_MHz": 94.2}, "Ti": {"Vzz_1e21_V_per_m2": -0.68, "asymmetry": 0.1, "Vzz_axis": "along b (towards a neighbouring Hf)", "isotope": "49Ti", "quadrupole_coupling_size_MHz": 4.09, "highest_NQR_line_MHz": 0.875}}}, "structure": {"cell": {"a": 4.915, "b": 6.121, "c": 8.498}, "sites": [["Hf", "2a", 0, 0, 0], ["Hf", "2a", 0, 0, 0.3382], ["Hf", "2b", 0, 0.5, 0.0129], ["Hf", "4d", 0, 0.2508, 0.6717], ["Ti", "2b", 0, 0.5, 0.3409]], "relaxed_in": "r²SCAN", "starting_structure": "a calculated one from the Alexandria database"}, "ground_state": {"method": "r²SCAN", "program": "dft", "energy_above_hull_meV_per_atom": 33, "magnetic_order": "ferromagnetic", "kind_of_order_is_decided_in_this_method": false}, "notes_on_the_results": {"notes": ["At Hf1, Hf2, Hf3 and Hf4, a coarser mesh of k-points may change the gradient by up to a quarter, or by 0.04 × 10²¹ V/m² where it is small.", "The remaining notes are on the crystal's structure and ground state.", "Another structure of this formula, one from OQMD in space group P-62m, lies 8 meV per atom below the crystal.", "The magnetic order is undecided, since the lowest states are too close to rank with confidence. DFT often gives a metal weak moments that the real one lacks, so this one's may not be real."]}, "run_times": {"this_property": ["r²SCAN single point with electric field gradients, 2 runs (6 atoms, spin-polarised): 97 s (1,536 k-points) and 7.8 min (3,200 k-points) on 16 vCPUs."]}}